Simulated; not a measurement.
{"formula": "Ca2Au3ZnSn4", "space_group": "P-4m2", "property": "electric field gradients and quadrupole couplings", "method": {"name": "r²SCAN", "program": "dft", "known_error": "These runs use's own PAW data, which differ from the ground state's."}, "notes": ["The gradients are for atoms at rest. Vzz is the tensor's principal value of largest size. A coupling is the size of eQVzz/h, for the isotope's tabulated quadrupole moment Q (Stone, IAEA, INDC(NDS)-0833, 2021). A site's number counts its element's sites in the structure's order.", "Spin–orbit coupling is left out, which can move the gradients at and beside Au and Sn. In our tests it moved some heavy elements' by next to nothing, and Bi's in Bi₂Se₃ by over half.", "The remaining notes are on the crystal's structure and ground state.", "r²SCAN puts grey tin, the reference for Sn, about 0.1 eV per atom too far below white tin, the metal (against the real difference in Mehl et al., arXiv:2010.07168). So a metal's formation energy can be about 0.1 eV too high for each Sn atom, as our fit to measured intermetallics also finds, with a wide scatter. That changes its energy above the hull only where elemental Sn is a competing phase."], "caution": "Some of these results are doubtful; see the notes after them.", "values": {"sites": {"Ca": {"Vzz_1e21_V_per_m2": 1.24, "asymmetry": 0.02, "isotope": "43Ca", "quadrupole_coupling_size_MHz": 1.23, "highest_NQR_line_MHz": 0.263}, "Au1": {"Vzz_1e21_V_per_m2": -9.72, "asymmetry": 0.0, "Vzz_axis": "along c", "isotope": "197Au", "quadrupole_coupling_size_MHz": 129, "highest_NQR_line_MHz": 64.3}, "Au2": {"Vzz_1e21_V_per_m2": -16.1, "asymmetry": 0.04, "Vzz_axis": "along c (towards a neighbouring Sn)", "isotope": "197Au", "quadrupole_coupling_size_MHz": 213, "highest_NQR_line_MHz": 106}, "Zn": {"Vzz_1e21_V_per_m2": -3.04, "asymmetry": 0.0, "isotope": "67Zn", "quadrupole_coupling_size_MHz": 8.97, "highest_NQR_line_MHz": 2.69}, "Sn1": {"Vzz_1e21_V_per_m2": -11.2, "asymmetry": 0.0}, "Sn2": {"Vzz_1e21_V_per_m2": -11.3, "asymmetry": 0.0}, "Sn3": {"Vzz_1e21_V_per_m2": -4.62, "asymmetry": 0.75}}}, "structure": {"cell": {"a": 4.434, "c": 12.031}, "sites": [["Ca", "2g", 0, 0.5, 0.2417], ["Au", "1a", 0, 0, 0], ["Au", "2g", 0, 0.5, 0.647], ["Zn", "1b", 0.5, 0.5, 0], ["Sn", "1c", 0.5, 0.5, 0.5], ["Sn", "1d", 0, 0, 0.5], ["Sn", "2g", 0, 0.5, 0.8664]], "relaxed_in": "r²SCAN", "starting_structure": "a calculated one from the Alexandria database"}, "ground_state": {"method": "r²SCAN", "program": "dft", "energy_above_hull_meV_per_atom": 55, "magnetic_order": "none"}, "notes_on_the_results": {"notes": ["By Löwdin's projections in the DFT code, Au1's d orbitals hold 9.68 electrons, and dxy + dx²−y² − (dxz + dyz)/2 − dz² is +0.04, with z along the axis of Vzz; Au2's d orbitals hold 9.64 electrons, and dxy + dx²−y² − (dxz + dyz)/2 − dz² is +0.02, with z along the axis of Vzz. These counts move charge from anions to cations, so they compare only between sites with like neighbours, and to about 0.03 electron. A positive imbalance makes Vzz more positive, but uneven p orbitals, which aren't counted, often outweigh it.", "The gradient at Au1 and Au2 is less sure than the known error says. Those of linear gold(I) were 11 to 38% too small, and those of square-planar gold(III) up to 1.9 mm/s off, most of all where the measured one is near zero.", "At Ca, Zn, Sn1, Sn2 and Sn3, a coarser mesh of k-points may change the gradient by up to a quarter, or by 0.04 × 10²¹ V/m² where it is small."]}, "run_times": {"this_property": ["r²SCAN single point with electric field gradients (10 atoms, 1,690 k-points): 3.9 min on 4 vCPUs (Intel Xeon).", "r²SCAN single point with electric field gradients on a coarser k-mesh as a check (10 atoms, 784 k-points): 1.7 min on 4 vCPUs (Intel Xeon).", "r²SCAN single point (10 atoms, 384 k-points): 88 s on 4 vCPUs (Intel Xeon).", "Together these used 28 vCPU-minutes."]}}